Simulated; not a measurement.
{"formula": "NiCu", "space_group": "P6_3/mmc", "property": "orbital make-up of the electronic states", "method": {"name": "r²SCAN, with Löwdin's projections of the states", "program": "our DFT code", "known_error": "In our tests on 61 crystals, our DFT code and VASP agreed within 0.05 eV on a centre and 1 point on a share nine times in ten, but another choice of orbitals often changes a share by 10 to 60% of itself, and typically moves a centre by 0.1 eV, or by 0.3 for an early metal's d and 0.7 for a metal's p."}, "notes": ["Our DFT code projects the states on free atoms' orbitals, made orthogonal by Löwdin's method, and our own script averages over energy, so counts and shares are approximate.", "A shell's centre is the mean energy of the middle 80% of its filled states, over all its element's atoms, and its marks are the means around their 10% and 90% points. Its count includes its share of the bonds, so a formally empty shell has one too.", "Energies are from the Fermi level, and states are counted down to −12 eV. A shell may have gaps between its marks, so its centre is a mean and needn't be a level. Weight in a distant band can pull a mark far out, and the centre too.", "Densities of states are of both spins, and are converged to about 5%, except beside narrow peaks and in dips. Those at the Fermi level are averaged over about 0.1 eV, so beside a steep edge they take in its tail.", "The rest of the states lies in shells that aren't named, such as most elements' outer s, or in no orbital, as between the atoms. Most metals' empty p shells aren't projected on, so their neighbours' counts and shares take in part of that weight."], "caution": "The crystal's structure or ground state is in some doubt; see the notes after the results.", "values": {"filled_shells": {"Ni 3d": {"electrons_per_atom": 8.9, "centre_eV": -1.68, "lower_mark_eV": -3.8, "upper_mark_eV": -0.4}, "Cu 3d": {"electrons_per_atom": 9.8, "centre_eV": -2.92, "lower_mark_eV": -4.5, "upper_mark_eV": -1.2}}, "states_at_the_fermi_level_per_eV_per_atom": 0.58, "mean_states_per_eV_per_atom_in_ranges_from_the_fermi_level": {"−1.5 to 0 eV": 2.0, "−0.3 to 0 eV": 1.25, "0 to 0.3 eV": 0.54, "0 to 1.5 eV": 0.41}, "shares_at_the_fermi_level_percent": {"Ni 3d": 74, "Cu 3d": 9, "the rest": 17}, "states_at_the_fermi_level_per_eV_per_atom_of_its_element": {"Ni 3d": 0.86, "Cu 3d": 0.11}}, "structure": {"cell": {"a": 2.478, "c": 8.193}, "sites": [["Ni", "2c", "1/3", "2/3", 0.25], ["Cu", "2a", 0, 0, 0]], "relaxed_in": "r²SCAN", "starting_structure": "a calculated one from the Alexandria database"}, "ground_state": {"method": "r²SCAN", "program": "our DFT code", "energy_above_hull_meV_per_atom": 49, "magnetic_order": "antiferromagnetic", "kind_of_order_is_decided_in_this_method": false}, "notes_on_the_results": {"notes": ["Within 1.5 eV of the Fermi level the density of states, per eV and atom and averaged over about 0.1 eV, is highest (2.44) at −0.70 eV. Within 1.5 eV of the Fermi level it is lowest (0.28) at the upper end of that range.", "The remaining notes are on the crystal's structure and ground state.", "Another structure of this formula, one from the Materials Project in space group R-3m, lies 10 meV per atom below the crystal.", "The magnetic order is undecided, since the lowest states are too close to rank with confidence. DFT often gives a metal weak moments that the real one lacks, so this one's may not be real."]}, "run_times": {"this_property": ["Our DFT code, r²SCAN single point with density of states (4 atoms, 1,280 k-points, 7,200-point k-mesh for the density of states, spin-polarised): 59 s on 4 vCPUs (AMD EPYC)."]}}